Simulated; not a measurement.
{"formula": "Ba3P4O13", "space_group": "P-1", "property": "Seebeck coefficient against doping and temperature", "of": {"carriers": "holes"}, "method": {"name": "Boltzmann equation at a constant relaxation time, on r²SCAN's bands with spin–orbit coupling", "program": "The DFT code and BoltzTraP2 26.3.1", "known_error": "In our only tests with gaps over 1 eV in r²SCAN, on three oxides and TiCoSb, whose gaps reach 2.2 eV, it fell short of all 14 measured coefficients, typically by a third. Our checks add no k-points between the lines that a note describes, so a value can occasionally be off by several times what they show, above all where many bands cross near an edge, as in a supercell."}, "notes": ["Each mass is that of one parabolic band with as many holes and the same conductivity or Seebeck coefficient.", "The values without an axis are for grains of all orientations side by side. In so low a symmetry the axes are the conductivity's principal ones, which are found anew at each doping and temperature.", "While one sign of carrier conducts, the coefficient depends on how the relaxation time changes with energy, and not on its length. The second set of values has scattering in proportion to the density of states, which in doped crystals missed measurements by more, nearly always falling short, and sometimes had the wrong sign.", "Doping only moves the Fermi level in the static crystal's bands, which is crude at 10²¹ per cm³. Phonon drag and polarons are left out, and whether the crystal can be so doped or so heated isn't calculated.", "The remaining notes are on the crystal's structure and ground state.", "The gap in r²SCAN is typically 20 to 30% too narrow, by our tests."], "caution": "Some of these results are doubtful; see the notes after them.", "structure": {"cell": {"a": 7.592, "b": 8.655, "c": 10.611, "alpha": 108.08, "beta": 104.58, "gamma": 102.47}, "sites": [["Ba", "1a", 0, 0, 0], ["Ba", "1f", 0.5, 0, 0.5], ["Ba", "2i", 0.1327, 0.221, 0.7287], ["Ba", "2i", 0.3492, 0.7695, 0.7707], ["P", "2i", 0.1626, 0.5413, 0.366], ["P", "2i", 0.1741, 0.2047, 0.3641], ["P", "2i", 0.3418, 0.8191, 0.1453], ["P", "2i", 0.3481, 0.4802, 0.1355], ["O", "2i", 0.0314, 0.8847, 0.7408], ["O", "2i", 0.0383, 0.5155, 0.7338], ["O", "2i", 0.1925, 0.4091, 0.439], ["O", "2i", 0.2021, 0.8363, 0.224], ["O", "2i", 0.2051, 0.1439, 0.4851], ["O", "2i", 0.2153, 0.3074, 0.0318], ["O", "2i", 0.2303, 0.715, 0.483], ["O", "2i", 0.3011, 0.6136, 0.0688], ["O", "2i", 0.3112, 0.5418, 0.283], ["O", "2i", 0.3114, 0.8841, 0.0267], ["O", "2i", 0.3245, 0.2027, 0.2947], ["O", "2i", 0.4421, 0.4983, 0.8221], ["O", "2i", 0.4489, 0.1035, 0.7558]], "relaxed_in": "r²SCAN", "starting_structure": "a measured one from the Crystallography Open Database"}, "values": {"net_doping_per_cm3": [1e+18, 1e+19, 1e+20, 1e+21], "seebeck_coefficient_microvolt_per_K": {"300 K": [730, 532, 332, 126], "600 K": [781, 582, 384, 185], "900 K": [818, 619, 421, 224]}, "seebeck_coefficient_with_scattering_by_density_of_states_microvolt_per_K": {"300 K": [731, 532, 333, 128], "600 K": [780, 582, 383, 185], "900 K": [817, 618, 420, 222]}, "seebeck_coefficient_by_axis_microvolt_per_K": {"best conducting": {"300 K": [726, 527, 328, 118], "600 K": [766, 568, 369, 168], "900 K": [797, 599, 400, 202]}, "second": {"300 K": [755, 556, 357, 157], "600 K": [798, 600, 401, 201], "900 K": [828, 630, 431, 233]}, "third": {"300 K": [717, 518, 320, 129], "600 K": [873, 675, 478, 297], "900 K": [917, 718, 520, 320]}}, "conductivity_over_relaxation_time_1e18_per_ohm_m_s": {"300 K": [0.0017, 0.017, 0.17, 1.4], "600 K": [0.00098, 0.0098, 0.097, 0.85], "900 K": [0.00071, 0.0071, 0.07, 0.65]}, "conductivity_over_relaxation_time_by_axis_1e18_per_ohm_m_s": {"best conducting": {"300 K": [0.004, 0.04, 0.39, 3.2], "600 K": [0.0021, 0.021, 0.21, 1.8], "900 K": [0.0014, 0.014, 0.14, 1.3]}, "second": {"300 K": [0.00085, 0.0085, 0.084, 0.76], "600 K": [0.00059, 0.0059, 0.058, 0.54], "900 K": [0.00045, 0.0045, 0.045, 0.42]}, "third": {"300 K": [0.00028, 0.0028, 0.027, 0.2], "600 K": [0.00021, 0.0021, 0.021, 0.2], "900 K": [0.00025, 0.0025, 0.025, 0.25]}}, "fermi_level_below_the_valence_band_top_eV": {"300 K": [-0.18, -0.12, -0.06, 0.01], "600 K": [-0.4, -0.29, -0.17, -0.04], "900 K": [-0.64, -0.46, -0.28, -0.09]}, "conductivity_mass_in_electron_masses": {"300 K": [16, 17, 17, 20], "600 K": [29, 29, 29, 33], "900 K": [40, 40, 40, 44]}, "seebeck_mass_in_electron_masses": {"300 K": [6.2, 6.2, 6.1, 4.8], "600 K": [4.6, 4.6, 4.6, 4.2], "900 K": [4.1, 4.1, 4.1, 3.9]}, "highest_power_factor_over_relaxation_time_1e10_W_per_m_K2_s": {"300 K": 2.8, "600 K": 2.9, "900 K": 3.2}, "doping_at_that_power_factor_per_cm3": {"300 K": 5e+20, "600 K": 9e+20, "900 K": 1e+21}, "seebeck_coefficient_at_that_power_factor_microvolt_per_K": {"300 K": 197, "600 K": 195, "900 K": 224}, "gap_of_these_bands_eV": 6.02}, "ground_state": {"method": "r²SCAN", "program": "dft", "energy_above_hull_meV_per_atom": 1, "magnetic_order": "none"}, "notes_on_the_results": {"notes": ["The holes are so heavy that they may hop rather than move in bands, which the calculation assumes.", "The bands have a gap of 6.02 eV, against a gap of 6.02 eV without spin–orbit coupling.", "Within 0.3 eV of their top, the valence bands have maxima at Γ (one valley), at the zone-boundary point k = (0.5, 0, −0.5) (one valley, 0.06 eV lower), at the zone-boundary point k = (0.5, 0, 0) (one valley, 0.14 eV lower), at the zone-boundary point k = (0.5, 0, 0) (one valley, 0.19 eV lower) and further off at other points. Here k is in the reciprocal axes of the conventional cell. Valleys with a barrier of under 15 meV between them count as one. Where two bands cross, the interpolation can make the crossing look like a valley.", "The sums count the calculated bands' states within 1.2 eV of the band edges, with BoltzTraP2's limit on the Fermi function's argument (fd._FD_XMAX) set to 60. For the second set, our script finds the mean squared velocity at each energy in bins of 0.005 meV, on up to eight randomly shifted k-meshes.", "BoltzTraP2 interpolated the bands from 450 k-points that symmetry leaves distinct, and misses further points near the edges by about 1 meV. The crystal's lattice planes lie up to 9.5 Å apart, so each k-point near a band edge was put on a line of 16 across the zone, at right angles to those planes. As a check, the sums were repeated with lines of half as many, and with a Fourier series that is smoother from one line to the next, each time with other random shifts. That changes the given tables of Seebeck coefficients and conductivities by 3% or less, with a coefficient's size taken as at least 86 μV/K and at most 500.", "The highest power factor is sought among the dopings of 10¹⁷ to 10²¹ per cm³ that give the coefficient the carriers' own sign, and leave the Fermi level within 0.5 eV of the gap. At 900 K it is still rising at one of those limits."]}, "run_times": {"this_property": ["r²SCAN+SOC single point with band energies, 3 runs (40 atoms, 18 k-points): from 26 s (bands at 7 k-points) to 2.2 min (bands at 93 k-points) on 16 vCPUs, summing to 4.2 min.", "r²SCAN+SOC single point with band energies, 3 runs (40 atoms, 18 k-points): from 2.4 min to 7.5 min (both of those: bands at 113 k-points) on 16 vCPUs (Intel Xeon), summing to 13 min.", "BoltzTraP2, band interpolation and Boltzmann transport, 3 runs (40 atoms, 23 bands): from 33 s (254 irreducible k-points) to 35 s (450 irreducible k-points) on 4 vCPUs (Intel Xeon), summing to 1.7 min.", "BoltzTraP2, band interpolation and search for valleys (40 atoms, 23 bands, 118 irreducible k-points): 4 s on 4 vCPUs (AMD EPYC).", "Together these used 4.8 vCPU-hours."]}}